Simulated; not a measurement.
{"formula": "ScPt3", "space_group": "Pm-3m", "property": "relaxed structure and ground state", "method": {"name": "vdW-DF-cx", "program": "VASP 6.6.1", "in_general": "The crystal is relaxed with density functional theory in VASP, a plane-wave PAW code, using vdW-DF-cx, a nonlocal van der Waals functional, with spin. DFT starts from a learned potential's guess (PET-MAD or PET-OMat) where that lies near the starting structure, and from the starting structure too where the guess goes far. A few collinear magnetic orders are tried wherever a moment survives, and the relaxation keeps the starting symmetry unless such an order lowers it. All this is at 0 K, for perfectly ordered crystals, without zero-point energy, spin–orbit coupling or a Hubbard U. VASP gives the energies, forces and stresses, and our own optimiser moves the atoms and the cell, with the stress corrected for the finite cutoff."}, "structure": {"cell": {"a": 3.96}, "sites": [["Sc", "1a", 0, 0, 0], ["Pt", "3c", 0, 0.5, 0.5]], "relaxed_in": "vdW-DF-cx", "starting_structure": "a measured one from the Crystallography Open Database", "before_relaxation": {"space_group": "Pm-3m", "cell": {"a": 3.954}, "sites": [["Sc", "1a", 0, 0, 0], ["Pt", "3c", 0, 0.5, 0.5]]}}, "values": {"volume_Å3_per_atom": 15.52, "density_g_per_cm3": 16.85, "formation_energy_eV_per_atom": -1.077, "band_gap_eV": 0.0, "magnetic_order": "none"}, "measured": ["Measured at an unlisted temperature: a = 3.954 Å (Bronger, Journal of the Less-Common Metals 12, 63, 1967; COD 1523300). The relaxed volume is 0.5% larger."], "notes_on_the_results": {"notes": ["Relaxed ScPt₃: space group Pm-3m, 4 atoms in the primitive cell, 15.52 Å³ per atom, 16.85 g/cm³", "Neighbours: Sc has 12 Pt at 2.80 Å [cuboctahedron]. Pt has 4 Sc at 2.80 Å and 8 Pt at 2.80 Å [cuboctahedron]. The shortest Sc–Sc distance is 3.96 Å.", "Formation energy: −1.077 eV per atom, from hcp Sc (space group P6_3/mmc) and fcc Pt (space group Fm-3m).", "Magnetism: no moments. No lower state came from starting with parallel spins.", "Band gap (vdW-DF-cx): none, so it is a metal. The density of states at the Fermi level, averaged over about 0.1 eV, is 0.73 per eV per atom."]}, "run_times": {"this_calculation": ["VASP, vdW-DF-cx single point, 3 runs (4 atoms, light settings): from 15 s (5×5×5 k-mesh, spin-polarised) to 37 s (500 k-points, spin-polarised) on 16 vCPUs, summing to 70 s.", "The learned potential PET-OMat, finite-difference Hessian to precondition DFT's relaxation, 2 runs (4 atoms): 9 to 10 s each on 4 vCPUs (AMD EPYC).", "VASP, vdW-DF-cx relaxation, 2 runs (4 atoms, 3 steps): 64 s (500 k-points) and 2.2 min (2,048 k-points) on 16 vCPUs.", "VASP, vdW-DF-cx single point with band energies (4 atoms, 686 k-points, bands at 100 k-points): 46 s on 16 vCPUs (AMD EPYC).", "Together these used 84 vCPU-minutes."]}}